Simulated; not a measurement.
{"formula": "BaRuO3", "space_group": "R-3m", "property": "a calculation that gave no result", "of": {"calculation": "a core-hole calculation", "settings": {"element": "O", "functional": "hse06"}}, "method": {"name": "a core-hole calculation in HSE06, for the crystal as relaxed in r²SCAN", "program": "dft"}, "notes": ["The remaining notes are on the crystal's structure and ground state.", "A real form can lie above another if it is made at high pressure or temperature. DFT can also misrank two forms, as r²SCAN puts rutile above anatase, and hcp Co above bcc.", "r²SCAN can choose the wrong magnetic order, or give one to a crystal that really has none."], "caution": "The crystal's structure or ground state is in some doubt; see the notes after the results.", "structure": {"cell": {"a": 5.755, "c": 21.702}, "sites": [["Ba", "3a", 0, 0, 0], ["Ba", "6c", 0, 0, 0.2191], ["Ru", "3b", 0, 0, 0.5], ["Ru", "6c", 0, 0, 0.3837], ["O", "9e", 0.5, 0, 0], ["O", "18h", 0.1554, 0.8446, 0.5598]], "relaxed_in": "r²SCAN", "starting_structure": "a calculated one from the Materials Project"}, "ground_state": {"method": "r²SCAN", "program": "dft", "energy_above_hull_meV_per_atom": 6, "magnetic_order": "antiferromagnetic"}, "notes_on_the_results": {"notes": ["The electrons did not reach self-consistency.", "The remaining notes are on the crystal's structure and ground state.", "The crystal lies 6 meV per atom above another structure of this formula, one from the Materials Project in space group P6_3/mmc.", "Without a U, the gap in r²SCAN of a compound with moments on an open d shell can be several times too narrow.", "The ground state leaves out spin–orbit coupling, which is strong on Ru, and can change or remove the moments, and with them the order and any gap."]}, "run_times": {"this_calculation": ["HSE06 single point (15 atoms, 64 k-points, spin-polarised): 5.2 min on 16 vCPUs (AMD EPYC).", "PBEsol+U DFPT permittivity and Born charges with their ground state (15 atoms, 196 k-points, 256-point k-mesh for the field's response in a reduced basis, spin-polarised): 17 min on 16 vCPUs (Intel Xeon).", "pydefect, image-charge correction: 2 s on 4 vCPUs (Intel Xeon).", "HSE06 ΔSCF core-level binding energy from a ground state and a core-hole run, with its SCF unconverged (60 atoms, 16 k-points, spin-polarised): 3.9 min on 32 vCPUs (AMD EPYC).", "Together these used 8.0 vCPU-hours."]}}